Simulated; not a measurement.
{"formula": "SrMg5Sb4", "space_group": "P-3m1", "property": "shifts of the vibrations at Γ with pressure", "method": {"name": "harmonic modes at Γ, from force constants by displacements in r²SCAN+rVV10, in cells with 2% less and more volume, with the shape and atoms relaxed", "program": "The DFT code, with our own scripts for the modes and their slopes", "known_error": "In our tests on 14 insulators without moments, half of 62 measured slopes, all under 10 cm⁻¹ per GPa, were met within 0.4, and nine in ten within 1.1."}, "notes": ["A Grüneisen parameter is −d ln ν/d ln V, and a slope is that times the frequency over the bulk modulus, both at zero pressure and 0 K.", "Under 50 cm⁻¹ neither a Grüneisen parameter nor a slope counts as a value, since a small error in the forces can change them much.", "In our tests, two codes' Grüneisen parameters differed by up to 0.15 for lines above 170 cm⁻¹, and mostly by up to 0.4 for those from 90 to 150, and none under 90 was compared. For a line near 90 cm⁻¹ that pressure softens fast, they were −5.9 and −4.4.", "Polar modes are taken at their transverse frequencies.", "The values leave out spin–orbit coupling.", "The remaining notes are on the crystal's structure and ground state.", "Without spin–orbit coupling, a narrow gap in r²SCAN+rVV10 of a compound of Sb, Te, Hg or Tl can be too wide as well as too narrow.", "With spin–orbit coupling a gap in r²SCAN+rVV10 is usually too narrow, so it needn't be nearer the real one than the gap without."], "structure": {"cell": {"a": 4.63, "c": 15.051}, "sites": [["Sr", "1a", 0, 0, 0], ["Mg", "1b", 0, 0, 0.5], ["Mg", "2d", "1/3", "2/3", 0.1972], ["Mg", "2d", "1/3", "2/3", 0.6722], ["Sb", "2d", "1/3", "2/3", 0.3914], ["Sb", "2d", "1/3", "2/3", 0.8648]], "relaxed_in": "r²SCAN+rVV10", "starting_structure": "a calculated one, made by putting other elements into a structure from the Materials Project or the Crystallography Open Database and relaxing it with the learned potential PET-OMat"}, "values": {"highest_mode_slope_cm-1_per_GPa": 5.4, "highest_mode_gruneisen_parameter": 0.95, "least_gruneisen_parameter_of_modes_from_50_cm-1": 0.93, "modes": [{"frequency_cm-1": 46, "symmetry": "Eg", "allowed_in": "Raman", "gruneisen_parameter": null, "slope_cm-1_per_GPa": null, "kinetic_energy_and_motion": "Sb 85%, Mg 15%"}, {"frequency_cm-1": 52, "symmetry": "Eu", "allowed_in": "infrared", "gruneisen_parameter": 1.4, "slope_cm-1_per_GPa": 1.6, "kinetic_energy_and_motion": "Sb 62%, Mg 21%, Sr 16%"}, {"frequency_cm-1": 78, "symmetry": "Eg", "allowed_in": "Raman", "gruneisen_parameter": 1.2, "slope_cm-1_per_GPa": 2.1, "kinetic_energy_and_motion": "Sb 90%"}, {"frequency_cm-1": 80, "symmetry": "A1g", "allowed_in": "Raman", "gruneisen_parameter": 1.4, "slope_cm-1_per_GPa": 2.6, "kinetic_energy_and_motion": "Sb 86%"}, {"frequency_cm-1": 97, "symmetry": "A2u", "allowed_in": "infrared", "gruneisen_parameter": 1.1, "slope_cm-1_per_GPa": 2.4, "kinetic_energy_and_motion": "Sb 73%, Sr 25%"}, {"frequency_cm-1": 108, "symmetry": "Eu", "allowed_in": "infrared", "gruneisen_parameter": 2.8, "slope_cm-1_per_GPa": 6.8, "kinetic_energy_and_motion": "Sr 63%, Mg 20%, Sb 17%"}, {"frequency_cm-1": 117, "symmetry": "Eu", "allowed_in": "infrared", "gruneisen_parameter": 4.2, "slope_cm-1_per_GPa": 10.9, "kinetic_energy_and_motion": "Mg 67%, Sb 25%; stretches Mg–Sb"}, {"frequency_cm-1": 123, "symmetry": "A1g", "allowed_in": "Raman", "gruneisen_parameter": 1.1, "slope_cm-1_per_GPa": 2.9, "kinetic_energy_and_motion": "Sb 98%"}, {"frequency_cm-1": 137, "symmetry": "A2u", "allowed_in": "infrared", "gruneisen_parameter": 2.0, "slope_cm-1_per_GPa": 6.0, "kinetic_energy_and_motion": "Sr 47%, Sb 39%"}, {"frequency_cm-1": 180, "symmetry": "A2u", "allowed_in": "infrared", "gruneisen_parameter": 1.44, "slope_cm-1_per_GPa": 5.8, "kinetic_energy_and_motion": "Mg 80%; stretches Mg–Sb"}, {"frequency_cm-1": 221, "symmetry": "A1g", "allowed_in": "Raman", "gruneisen_parameter": 1.42, "slope_cm-1_per_GPa": 7.0, "kinetic_energy_and_motion": "Mg 98%; stretches Mg–Sb"}, {"frequency_cm-1": 224, "symmetry": "Eg", "allowed_in": "Raman", "gruneisen_parameter": 1.33, "slope_cm-1_per_GPa": 6.6, "kinetic_energy_and_motion": "Mg 86%; stretches Mg–Sb"}, {"frequency_cm-1": 225, "symmetry": "Eu", "allowed_in": "infrared", "gruneisen_parameter": 1.28, "slope_cm-1_per_GPa": 6.4, "kinetic_energy_and_motion": "Mg 85%, Sb 15%; stretches Mg–Sb"}, {"frequency_cm-1": 228, "symmetry": "A2u", "allowed_in": "infrared", "gruneisen_parameter": 1.28, "slope_cm-1_per_GPa": 6.5, "kinetic_energy_and_motion": "Mg 93%; stretches Mg–Sb"}, {"frequency_cm-1": 246, "symmetry": "Eg", "allowed_in": "Raman", "gruneisen_parameter": 1.33, "slope_cm-1_per_GPa": 7.3, "kinetic_energy_and_motion": "Mg 89%; stretches Mg–Sb"}, {"frequency_cm-1": 246, "symmetry": "Eu", "allowed_in": "infrared", "gruneisen_parameter": 1.32, "slope_cm-1_per_GPa": 7.2, "kinetic_energy_and_motion": "Mg 89%; stretches Mg–Sb"}, {"frequency_cm-1": 249, "symmetry": "A2u", "allowed_in": "infrared", "gruneisen_parameter": 0.93, "slope_cm-1_per_GPa": 5.2, "kinetic_energy_and_motion": "Mg 93%; stretches Mg–Sb"}, {"frequency_cm-1": 258, "symmetry": "A1g", "allowed_in": "Raman", "gruneisen_parameter": 0.95, "slope_cm-1_per_GPa": 5.4, "kinetic_energy_and_motion": "Mg 86%; stretches Mg–Sb"}], "bulk_modulus_GPa": 45, "percent_change_of_axes_for_1_percent_of_volume": {"a": 0.31, "c": 0.37}}, "ground_state": {"method": "r²SCAN+rVV10", "program": "dft", "energy_above_hull_meV_per_atom": 8, "magnetic_order": "none"}, "notes_on_the_results": {"notes": ["A separate calculation of its harmonic spectrum, by frozen waves, found no imaginary mode at its own wavevectors."]}, "run_times": {"this_property": ["r²SCAN+rVV10 relaxation in a fixed cell, 5 runs (10 atoms, 192 k-points): from 7 s to 11 s (both of those: 2 steps) on 16 vCPUs (AMD EPYC), summing to 48 s.", "r²SCAN+rVV10 finite-difference Γ-point phonons with their ground state, 3 runs (10 atoms, 72 k-points): 36 to 61 s each on 16 vCPUs (Intel Xeon), summing to 2.4 min.", "Together these used 51 vCPU-minutes."]}}